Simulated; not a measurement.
{"formula": "Mn3Fe", "space_group": "Cmcm", "property": "relaxed structure and formation energy", "method": {"name": "r²SCAN", "program": "dft", "known_error": "On magnetic metals in our tests, it missed measured formation enthalpies by 0.08 eV per atom and volumes by 2% on average. Its competing phases and elements may have used one too. Put on one zero, their energies agreed within 0.13 meV per atom in nine of ten, but about one magnetic run in fifty ended in another state."}, "notes": ["A learned potential took the relaxation's first steps, and DFT finished it. No distortion of lower symmetry was looked for, except any that an order of spins or orbitals brings, so the crystal may be unstable against one.", "The hull is built from a list of measured and predicted phases of these elements, in the same method. Most of those were relaxed by a learned potential and then loosely by DFT, which in a few left the potential's cell as it was.", "In our tests the cohesive energies of 22 transition metals missed by 0.4 eV per atom on average, and a compound carries its elements' errors in proportion.", "The states at the Fermi level are averaged over about 0.1 eV.", "A label such as Mn1 counts that element's sites, in the structure's order.", "The formation energy is relative to antiferromagnetic δ-Mn (lower in r²SCAN than its usual form) and ferromagnetic bcc Fe.", "r²SCAN puts the magnetic metals Cr, Fe and Co too low in energy beside many of their compounds, so one that has been made can seem unstable, most of all where that element is among its competing phases. In our tests, the formation energies of CoSb, Co₂P, Zr₂Co, HfCo₂, FeGe, FeSi and Cr₃Si lay about 0.1 to 0.2 eV per atom above measured ones, but those of Pt's alloys with Cr or Fe (CrPt₃, FePt, FePt₃ and Fe₃Pt) lay about as far below.", "A non-collinear magnetic order, of which none was calculated, may be lower.", "r²SCAN can give a metal moments that are too large, or that the real one lacks, and can choose the wrong order.", "r²SCAN's large moments on Mn made several metals' volumes over 5% too large in our tests."], "caution": "Some of these results are doubtful; see the notes after them.", "structure": {"cell": {"a": 5.525, "b": 8.753, "c": 4.334}, "sites": [["Mn", "4c", 0, 0.1577, 0.25], ["Mn", "8g", 0.2475, 0.8999, 0.25], ["Fe", "4c", 0, 0.6404, 0.25]], "relaxed_in": "r²SCAN", "before_relaxation": {"source": "a calculated one from the Open Quantum Materials Database", "space_group": "P6_3/mmc", "cell": {"a": 4.945, "c": 3.941}, "sites": [["Mn", "6h", 0.8346, 0.6692, 0.25], ["Fe", "2c", "1/3", "2/3", 0.25]]}}, "values": {"formation_energy_eV_per_atom": 0.084, "energy_above_hull_meV_per_atom": 84, "cohesive_energy_eV_per_atom": 3.5, "band_gap_eV": 0.0, "states_at_fermi_level_per_eV_per_atom": 0.63, "unenhanced_sommerfeld_coefficient_mJ_per_K2_per_mol_of_atoms": 1.47, "density_g_per_cm3": 6.99, "volume_Å3_per_atom": 13.1, "magnetic_order": "ferrimagnetic", "kind_of_order_is_decided_in_this_method": true, "net_moment_μB_per_formula_unit": 5.11, "dimensions_of_bonding": 3, "is_polar": false, "nearest_neighbours_Å": {"Mn–Fe": 2.52, "Mn–Mn": 2.54}, "neighbours": {"Mn1": "8 Mn (2 at 2.54, 4 at 2.61 and 2 at 2.64 Å) and 4 Fe (2 at 2.77 and 2 at 2.80 Å) [anticuboctahedron]", "Mn2": "4 Fe (1 at 2.52, 2 at 2.60 and 1 at 2.65 Å) and 8 Mn at 2.54 to 2.79 Å [anticuboctahedron]", "Fe": "12 Mn at 2.52 to 2.80 Å [anticuboctahedron]"}, "shortest_distances_of_other_pairs_Å": {"Fe–Fe": 3.28}, "lowest_mixture_of_other_formulas": [{"formula": "Mn", "share_of_atoms": 0.75}, {"formula": "Fe", "share_of_atoms": 0.25}], "energy_above_that_mixture_meV_per_atom": 84}, "notes_on_the_results": {"notes": ["The crystal's relaxation began in space group P6_3/mmc with 8 atoms in the primitive cell, and didn't keep that symmetry.", "Another structure of this formula, one built by analogy with a form of FeNi₃, in space group P4/mmm, lies 34 meV per atom below the crystal. That structure has a formation energy of 0.049 eV per atom and 13.1 Å³ per atom, and is listed with 4 atoms in its primitive cell. On its own mesh of k-points, that structure's gap is zero in r²SCAN."]}, "run_times": {"relaxation_and_ground_state": ["The learned potential PET-OMat, first guess at the structure, which DFT may not use (8 atoms): 11 s on 4 vCPUs (AMD EPYC).", "r²SCAN single point, 7 runs (8 atoms, spin-polarised): from 37 s (576 k-points, light settings) to 4.2 min (640 k-points, light settings) on 4 vCPUs (AMD EPYC), summing to 10 min.", "r²SCAN single point, 7 runs (8 atoms, 640 k-points, spin-polarised, light settings): 98 s to 4.0 min each on 16 vCPUs (AMD EPYC), summing to 19 min.", "r²SCAN relaxation, 15 runs (spin-polarised): from 10 s (8 atoms, 441 k-points, 6 steps) to 2.8 min (8 atoms, 576 k-points, 26 steps) on 16 vCPUs (AMD EPYC), summing to 10 min.", "r²SCAN single point, 31 runs (8 atoms): from 12 s (640 k-points, light settings) to 62 s (640 k-points, spin-polarised, light settings) on 4 vCPUs (AMD EPYC), summing to 16 min.", "r²SCAN single point, 8 runs (spin-polarised): from 9 s (16 atoms, 320 k-points, light settings) to 28 s (8 atoms, 640 k-points, light settings) on 16 vCPUs (AMD EPYC), summing to 2.6 min.", "r²SCAN single point, with its SCF unconverged, 6 runs (8 atoms, 640 k-points, spin-polarised, light settings): 5.6 to 11 min each on 4 vCPUs (AMD EPYC), summing to 55 min.", "r²SCAN relaxation (8 atoms, 576 k-points, spin-polarised, 13 steps): 14 min on 16 vCPUs (AMD EPYC).", "r²SCAN single point with band energies (8 atoms, 864 k-points, bands at 325 k-points, spin-polarised): 25 s on 16 vCPUs (AMD EPYC).", "Together these used 18 vCPU-hours."]}}